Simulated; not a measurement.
{"formula": "MgP3O9", "space_group": "Cc", "property": "refractive index and optical absorption", "method": {"name": "r²SCAN by independent particles, moved to HSE06's gap, without excitons, local fields, phonons or spin–orbit coupling", "program": "dft", "known_error": "We have no test on magnets, and in our tests on 54 other crystals with direct gaps over 1.2 eV, it missed the refractive index measured below the gap by 3% on average."}, "notes": ["The onsets share the error of HSE06's gap. We have no test on such magnets, and in our tests on 44 magnetic insulators of 3d metals HSE06 missed the measured gap by 0.7 eV on average.", "Coordinates of k are in the reciprocal axes of the conventional cell.", "The remaining notes are on the crystal's structure and ground state.", "r²SCAN can choose the wrong magnetic order, or give one to a crystal that really has none."], "caution": "Some of these results are doubtful; see the notes after them.", "values": {"refractive_index_at_long_wavelengths": 2.08, "electronic_permittivity": 4.6, "refractive_index_at_589_nm": 1.09, "refractive_index_at_589_nm_by_polarisation": {"at 63° from a": 0.39, "at 24° from c": 1.39, "along b": 1.51}, "birefringence_at_long_wavelengths": 1.145, "birefringence_at_589_nm": 1.123, "abbe_number": null, "onset_of_direct_absorption_at_1_per_μm_eV": 1.31, "onset_above_band_gap_eV": 0.05, "onset_of_direct_absorption_at_10_per_μm_eV": 1.33, "direct_absorption_at_589_nm_per_μm": 12, "efficiency_of_an_ideal_solar_cell_0.5_μm_thick_by_direct_absorption_percent": 31.7}, "structure": {"cell": {"a": 13.363, "b": 6.677, "c": 9.548, "beta": 129.13}, "sites": [["Mg", "4a", 0, 0.2237, 0], ["P", "4a", 0.138, 0.4147, 0.8259], ["P", "4a", 0.2653, 0.0817, 0.7783], ["P", "4a", 0.3607, 0.4034, 0.6723], ["O", "4a", 0.0462, 0.3297, 0.8459], ["O", "4a", 0.0825, 0.4941, 0.1444], ["O", "4a", 0.1456, 0.0146, 0.1213], ["O", "4a", 0.2257, 0.4183, 0.4703], ["O", "4a", 0.2426, 0.2501, 0.8723], ["O", "4a", 0.3408, 0.1855, 0.7232], ["O", "4a", 0.3558, 0.0696, 0.424], ["O", "4a", 0.3629, 0.4448, 0.2875], ["O", "4a", 0.4684, 0.3861, 0.6674]], "relaxed_in": "r²SCAN", "starting_structure": "a calculated one from the Alexandria database"}, "ground_state": {"method": "r²SCAN", "program": "dft", "energy_above_hull_meV_per_atom": 100, "magnetic_order": "ferromagnetic", "kind_of_order_is_decided_in_this_method": false}, "notes_on_the_results": {"notes": ["Every transition is moved up by 0.77 eV, which makes the least direct gap 1.31 eV, as in HSE06. The band gap in HSE06 is 1.26 eV, and without phonons nothing is absorbed between the two.", "The transition across r²SCAN's least direct gap, at a point near k = (0.33, 0, −0.56), is weak: its Kane energy 2|p|²/m is 0.13 eV, as a mean over polarisations. No transition at that point up to 3.0 eV higher has a mean Kane energy of 1 eV. But absorption is strong just above that gap, so the transition across the least direct gap doesn't describe the edge.", "The polarisations' onsets lie close together: their spread, from where one reaches 1 per μm to where all do, is 0.03 eV.", "Up to 8 eV, the mean ε₂, smoothed by 0.1 eV, has peaks of 11 at 1.4 eV, 1.2 at 2.9 eV and 0.28 at 4.4 eV.", "Light of 589 nm lies above the direct gap, so the index there is the real part of a complex one, which we haven't tested and which can change fast with the wavelength. The mean index rises by 0.3085 from 656 to 486 nm, for an Abbe number of 0.3, which doesn't count, since the crystal absorbs at or near those wavelengths.", "The mean indices, the absorption, its onsets and the efficiency are from n and k averaged over the three principal polarisations, whose permittivities are the eigenvalues of the complex tensor. The electronic permittivity is the mean of those eigenvalues in the static limit, and so needn't be the mean index squared. At 589 nm the three polarisations have indices of 0.39, 1.39 and 1.51, and coefficients 4πk/λ of 32, 1.4 and 2.9 per μm. Where the polarisations differ much, a real film or powder can be far from their mean, depending on its grains' size and orientation. For the first polarisation, ε₁ is negative, and a flat face would reflect 62% of the light, so the coefficient says how fast light dies away inside the crystal, and not how much of a beam is absorbed. Strong transitions at lower photon energies push at least one polarisation's ε₁ near or below zero there. Local fields and those transitions' lifetimes would move and weaken that resonance, so the values at this wavelength are only rough.", "Sunlight (AM1.5G) offers 36.9 mA/cm² above the band gap of 1.26 eV, of which a film 500 nm thick on a mirror, with no reflection at its front, absorbs 35.5. With only the radiative loss of a perfect absorber with that gap, a film's efficiency would be 31.7%. That is as uncertain as the absorption near the edge.", "The shift exceeds the gap that it corrects, so the strength of the absorption near the edge is uncertain. Where that absorption is strong, the index is uncertain too, even at long wavelengths. In a magnet one shift for all transitions is crude, and those within an ion's own shell, which colour many such crystals, are missing.", "The remaining notes are on the crystal's structure and ground state.", "The magnetic order is undecided, since the lowest states are too close to rank with confidence.", "The gap depends on the order: in r²SCAN and on the same k-points, another state, with opposed spins and no net moment, has a gap that is 0.05 eV wider.", "Where a spin is spread over several atoms, as here, the gap in r²SCAN was typically about half of HSE06's in our tests."]}, "run_times": {"this_property": ["HSE06 single point with band energies (26 atoms, 3×3×3 k-mesh, bands at 8 k-points, spin-polarised): 77 s on 16 vCPUs (AMD EPYC).", "r²SCAN single point with independent-particle optics (26 atoms, 360 k-points, 154 bands, k·p interpolation between the k-points, spin-polarised): 3.0 min on 16 vCPUs (AMD EPYC).", "r²SCAN single point with independent-particle optics (26 atoms, 360 k-points, 1 k-point for the optics, 33 empty bands, spin-polarised): 3.1 min on 16 vCPUs (AMD EPYC).", "Together these used 2.0 vCPU-hours."]}}